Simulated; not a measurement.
{"formula": "C11H19N3O3", "space_group": "P1", "property": "refractive index and optical absorption", "method": {"name": "r²SCAN+rVV10 by independent particles, moved to HSE06's gap, without excitons, local fields, phonons or spin–orbit coupling", "program": "dft", "known_error": "In our tests on three crystals of molecules or rare-gas atoms the refractive index was 6 to 9% too high, partly because their relaxed cells are denser than the measured ones."}, "notes": ["The onsets rest on HSE06's gap, which is too narrow in such crystals, and leave out excitons, which lower a real edge and so take back much of that error, or reverse it. In our two tests, that gap lay 0.3 and 0.4 eV above the measured edge of absorption.", "Coordinates of k are in the reciprocal axes of the conventional cell.", "The remaining notes are on the crystal's structure and ground state.", "In a crystal of molecules, the gap in r²SCAN+rVV10 was typically 35 to 45% narrower than by G₀W₀ in our tests."], "values": {"refractive_index_at_long_wavelengths": 1.61, "electronic_permittivity": 2.59, "refractive_index_at_589_nm": 1.63, "refractive_index_at_589_nm_by_polarisation": {"at 33° from b": 1.58, "at 32° from a": 1.62, "at 54° from c": 1.68}, "birefringence_at_long_wavelengths": 0.087, "birefringence_at_589_nm": 0.092, "abbe_number": 53, "onset_of_direct_absorption_at_1_per_μm_eV": 6.32, "onset_above_band_gap_eV": 0.16, "onset_of_direct_absorption_at_10_per_μm_eV": 6.37, "direct_absorption_at_589_nm_per_μm": 0, "efficiency_of_an_ideal_solar_cell_0.5_μm_thick_by_direct_absorption_percent": 0.0}, "structure": {"cell": {"a": 5.569, "b": 7.221, "c": 8.06, "alpha": 107.35, "beta": 92.27, "gamma": 105.06}, "sites": [["C", "1a", 0, 0, 0], ["C", "1a", -0.0119, 0.9317, 0.6651], ["C", "1a", 0.1973, 0.4158, 0.2798], ["C", "1a", 0.284, 0.4611, 0.7656], ["C", "1a", 0.4495, 0.0241, 0.4042], ["C", "1a", 0.4649, 0.6663, 0.8499], ["C", "1a", 0.7282, 0.0971, 0.888], ["C", "1a", 0.7574, 0.2899, 0.3328], ["C", "1a", 0.8384, 0.9162, 0.8159], ["C", "1a", 0.8605, 0.5195, 0.1493], ["C", "1a", 0.9246, 0.3457, 0.1959], ["H", "1a", 0.0762, 0.8089, 0.6288], ["H", "1a", 0.1356, 0.0737, 0.7017], ["H", "1a", 0.1073, 0.4781, 0.7171], ["H", "1a", 0.2019, 0.0412, 0.9971], ["H", "1a", 0.2189, 0.5367, 0.4035], ["H", "1a", 0.255, 0.2933, 0.3066], ["H", "1a", 0.2463, 0.3857, 0.8644], ["H", "1a", 0.3194, 0.4729, 0.1927], ["H", "1a", 0.2612, 0.0407, 0.3855], ["H", "1a", 0.3558, 0.3684, 0.6577], ["H", "1a", 0.4308, 0.8631, 0.3743], ["H", "1a", 0.5289, 0.1036, 0.5404], ["H", "1a", 0.5911, 0.004, 0.1635], ["H", "1a", 0.6734, 0.4714, 0.0778], ["H", "1a", 0.6845, 0.6121, 0.6553], ["H", "1a", 0.8717, 0.6419, 0.2705], ["H", "1a", 0.8641, 0.9192, 0.5513], ["H", "1a", 0.946, 0.9051, 0.0832], ["H", "1a", 0.9962, 0.5751, 0.0687], ["O", "1a", 0.431, 0.7818, 0.9894], ["O", "1a", 0.5641, 0.1545, 0.8337], ["O", "1a", 0.7702, 0.4192, 0.4763], ["N", "1a", 0.6105, 0.1002, 0.2883], ["N", "1a", 0.6608, 0.718, 0.7646], ["N", "1a", 0.8923, 0.1728, 0.0382]], "relaxed_in": "r²SCAN+rVV10", "starting_structure": "a measured one from the Crystallography Open Database"}, "ground_state": {"method": "r²SCAN+rVV10", "program": "dft", "energy_above_hull_meV_per_atom": 133, "magnetic_order": "none"}, "notes_on_the_results": {"notes": ["Every transition is moved up by 1.17 eV, which makes the least direct gap 6.32 eV, as in HSE06. The band gap in HSE06 is 6.16 eV, and without phonons nothing is absorbed between the two.", "The transition across r²SCAN+rVV10's least direct gap, at a point near k = (0.37, 0.11, −0.1), is weak: its Kane energy 2|p|²/m is 0.34 eV, as a mean over polarisations. The first transition at that point whose mean Kane energy is 1 eV or more lies 0.51 eV higher. But absorption is strong just above that gap, so the transition across the least direct gap doesn't describe the edge.", "Some polarisation reaches 1 per μm at 6.32 eV, and at 6.42 eV all of them do, a spread of 0.10 eV. The first polarisation lies at 44° from a and the last at 27° from b, 85° apart.", "Up to 13 eV, the mean ε₂, smoothed by 0.1 eV, has peaks of 1.6 at 6.7 eV, 2.0 at 7.2 eV, 1.2 at 7.8 eV and 1.8 at 9.8 eV.", "The remaining notes are on the crystal's structure and ground state.", "Its volume ends 7% smaller than in the measured structure from which it began. The calculation leaves out thermal and zero-point expansion."]}, "run_times": {"this_property": ["HSE06 single point with band energies (36 atoms, 24 k-points, bands at 5 k-points): 22 s on 16 vCPUs (AMD EPYC).", "r²SCAN+rVV10 single point with independent-particle optics (36 atoms, 60 k-points, 127 bands, k·p interpolation between the k-points): 29 s on 16 vCPUs (AMD EPYC).", "r²SCAN+rVV10 single point with independent-particle optics (36 atoms, 60 k-points, 1 k-point for the optics, 55 empty bands): 34 s on 16 vCPUs (AMD EPYC).", "Together these used 23 vCPU-minutes."]}}